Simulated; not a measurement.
{"formula": "LaThTaN4", "space_group": "I4mm", "property": "Bader charges", "method": {"name": "r²SCAN, with Bader's analysis of the density", "program": "our DFT code", "known_error": "In our tests on over 100 crystals, our DFT code's and VASP's mean charges of an element differed by 0.01 e in the median, and by about 0.3 e at most, in perchlorates, where our DFT code's match a calculation with all the electrons."}, "notes": ["A Bader charge is not an oxidation state: in a salt it's usually smaller, and in an alloy it also counts how the atoms share the space.", "Our own script averages the atoms' charges, and gives any maximum of the density on a bond between two like atoms of a non-metal or metalloid to those atoms.", "The values leave out spin–orbit coupling."], "caution": "The crystal's structure or ground state is in some doubt; see the notes after the results.", "values": {"mean_charges_e": {"La": 1.86, "Th": 2.48, "Ta": 2.6, "N": -1.74}, "mean_basin_volumes_Å3": {"La": 19.0, "Th": 18.9, "Ta": 9.3, "N": 13.9}}, "structure": {"cell": {"a": 4.005, "c": 12.818}, "sites": [["La", "2a", 0, 0, 0], ["Th", "2a", 0, 0, 0.2902], ["Ta", "2a", 0, 0, 0.6419], ["N", "2a", 0, 0, 0.4827], ["N", "2a", 0, 0, 0.8244], ["N", "4b", 0, 0.5, 0.1633]], "relaxed_in": "r²SCAN", "starting_structure": "a calculated one from the Alexandria database"}, "ground_state": {"method": "r²SCAN", "program": "our DFT code", "energy_above_hull_meV_per_atom": 11, "magnetic_order": "none"}, "notes_on_the_results": {"notes": ["The remaining notes are on the crystal's structure and ground state.", "In r²SCAN, a gap as narrow as this crystal's is often half the real one, or less."]}, "run_times": {"this_property": ["Our DFT code, r²SCAN single point with Bader charges (7 atoms, 400 k-points): 19 s on 4 vCPUs (Intel Xeon)."]}}